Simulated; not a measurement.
{"formula": "TiAsTe", "space_group": "Immm", "property": "phonon-limited electrical resistivity", "method": {"name": "Harmonic phonons and their coupling to the electrons by linear response in r²SCAN, without spin–orbit coupling, and then the Boltzmann equation, whose result our own script scales to the converged plasma energy", "program": "dft", "known_error": "In our tests it gave 0.35 to 1.6 times the measured resistivities of 37 compounds, and typically 0.85 times."}, "notes": ["The mesh of phonons stands for a supercell 13 Å wide. The electrons' smearing of 0.4 eV, with which the phonons were calculated, can hide a weak charge-density wave. For the sums over the Fermi surface, the phonons and their coupling were interpolated onto a much denser mesh.", "The resistivity that is given without an axis is the inverse of the conductivity's mean over directions, the mean free path is a mean too, and the plasma energy a root mean square.", "In our tests on 20 superconductors, λ in r²SCAN was typically 1.5 times the value inferred from experiment."], "caution": "Some of these results are doubtful; see the notes after them.", "values": {"resistivity_300K_microohm_cm": 51, "resistivity_by_axis_300K_microohm_cm": {"a": 33, "b": 80, "c": 63}, "resistivity_rise_300K_percent_per_K": 0.38, "resistivity_77K_microohm_cm": 6.6, "resistivity_of_8nm_wire_along_best_of_three_axes_300K_microohm_cm": 88, "current_weighted_mean_free_path_300K_nm": 22, "drude_lifetime_300K_fs": 39, "electronic_thermal_conductivity_by_wiedemann_franz_300K_W_per_m_K": 14, "plasma_energy_eV": 1.6, "plasma_energy_by_axis_eV": {"a": 2.0, "b": 1.2, "c": 1.5}, "root_mean_square_fermi_speed_1e6_m_per_s": 0.43, "states_of_both_spins_at_fermi_level_per_eV_per_atom": 0.1, "electron_phonon_coupling_lambda": 0.11, "transport_electron_phonon_coupling": 0.11, "phonon_energy_below_which_half_of_the_transport_coupling_lies_meV": 25, "phonon_energy_below_which_half_of_the_resistivity_at_77K_lies_meV": 15}, "structure": {"cell": {"a": 3.597, "b": 5.266, "c": 12.853}, "sites": [["Ti", "4i", 0, 0, 0.3823], ["As", "4g", 0, 0.2469, 0], ["Te", "4j", 0.5, 0, 0.2107]], "relaxed_in": "r²SCAN", "starting_structure": "a measured one from the Crystallography Open Database"}, "ground_state": {"method": "r²SCAN", "program": "dft", "energy_above_hull_meV_per_atom": 14, "magnetic_order": "none"}, "notes_on_the_results": {"notes": ["The ground state is a semimetal, whose bands overlap by under 0.5 eV, so the values depend strongly on where the functional puts the bands' edges. Two such crystals that we compared with measurements got only about a third of their measured resistivities.", "The density of states is averaged over much less than 0.1 eV, and a mean over that range differs from it.", "In μΩ cm, the resistivity is 1207 times the transport coupling, λ_tr, over the square of the plasma energy in eV, times 0.93 for how fully 300 K excites the phonons, and times 1.03 for the rest: the current favours the states that scatter least, and the bands change within kT of the Fermi level. The rise with temperature and the value at 77 K are by Ziman's formula, which at 77 K lay 10 to 80% above the full Boltzmann equation in our tests.", "The wire is a square one along a, the best of three directions at right angles, whose walls scatter every electron diffusely. Wires in other directions may differ: in our two tests on cubic metals, they gave up to 7% more in NiAl, and about twice as much in ReO₃.", "The mean free path isn't scaled to the converged plasma energy, and its convergence with the mesh for the Fermi surface wasn't checked. With an eighth of the points on the mesh for the Fermi surface, the resistivity comes out 3% higher, and changes by up to 19% along single directions, and the wire's differs by 19%. That is usually mostly the coarser mesh's own error, and no error bar. The full mesh's density of states is within 3% of the converged one. The phonons' own mesh wasn't refined. The phonons were calculated directly at none of the wavevectors that would double the primitive cell, so an instability there could be missed."]}, "run_times": {"this_property": ["r²SCAN single point, 2 runs (6 atoms): 5 s (80 k-points) and 11 s (768 k-points) on 4 vCPUs.", "r²SCAN relaxation (6 atoms, 432 k-points, 5 steps): 19 s on 4 vCPUs (Intel Xeon 6975P-C).", "r²SCAN DFPT electron–phonon coupling with its ground state, Boltzmann resistivity and Eliashberg equations (6 atoms, 405 k-points, 15-point q-mesh, 7,680-point fine k- and q-mesh): 51 min on 60 vCPUs (Intel Xeon).", "Together these used 51 vCPU-hours."]}}